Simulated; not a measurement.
{"formula": "Na10Be4Si4O17", "space_group": "P-43m", "property": "Pockels effect", "method": {"name": "r²SCAN perturbation theory for χ⁽²⁾, the Raman tensors, the Born charges and the vibrations at Γ, in a clamped cell at 0 K and at low optical frequency", "program": "The DFT code, with our own scripts for combining those by Veithen, Gonze and Ghosez's formula", "known_error": "In our tests on ten bulk crystals with gaps over 1.5 eV in r²SCAN, a main entry was typically 16% from the measured one and 0.6 to 1.3 times it, but three or four times off against films of AlN and GaN, and other entries were rougher."}, "notes": ["r is in Voigt's notation, with x, y and z along a, b and c. Symmetry gives the entries that aren't listed, and all change sign in the inverted crystal.", "Each largest value is over all polarisations of the light and directions of the field. The field's sense, which isn't given, is the one that makes r positive, and its parts' signs follow that.", "A field E changes the refractive index n by −n³rE/2.", "A direction in square brackets is a lattice vector's.", "The remaining notes are on the crystal's structure and ground state.", "The gap in r²SCAN is typically 20 to 30% too narrow, by our tests."], "structure": {"cell": {"a": 7.254}, "sites": [["Na", "3c", 0, 0.5, 0.5], ["Na", "3d", 0.5, 0, 0], ["Na", "4e", 0.3403, 0.3403, 0.3403], ["Be", "4e", 0.1331, 0.1331, 0.1331], ["Si", "4e", 0.7794, 0.7794, 0.7794], ["O", "1a", 0, 0, 0], ["O", "4e", 0.6526, 0.6526, 0.6526], ["O", "12i", 0.2612, 0.2612, 0.0001]], "relaxed_in": "r²SCAN", "starting_structure": "a calculated one from the Materials Project"}, "values": {"largest_r_pm_per_V": 0.45, "largest_n3r_pm_per_V": 1.71, "largest_n3r_over_the_permittivity_along_the_field_pm_per_V": 0.22, "of_the_largest_r": {"light_polarised": "along [111]", "field": "along [111]", "electrons_part_pm_per_V": 0.2, "ions_part_pm_per_V": 0.24, "clamped_permittivity_along_the_field": 7.63, "vibrations_that_give_most": [{"frequency_cm-1": 96, "part_pm_per_V": 0.47, "kinetic_energy": "92% on Na"}, {"frequency_cm-1": 177, "part_pm_per_V": -0.21, "kinetic_energy": "80% on Na and 14% on O"}]}, "r_pm_per_V": {"r41": 0.39}, "electrons_parts_pm_per_V": {"r41": 0.18}, "ions_parts_pm_per_V": {"r41": 0.21}, "refractive_index": 1.565}, "ground_state": {"method": "r²SCAN", "program": "dft", "energy_above_hull_meV_per_atom": 3, "magnetic_order": "none"}, "notes_on_the_results": {"notes": ["The electrons' response keeps r²SCAN's own gap, which is about 5.0 eV on its k-mesh, though a mesh can miss the band edges. The cell is clamped, as above its acoustic resonances, so the part that a piezoelectric strain adds is left out.", "An assumed error of 0.06 eV/Å² in the force constants could change the largest r by about 0.05 pm/V.", "The product n³r is largest for about the same light and field as r.", "The ratio of n³r to the clamped permittivity along the field is largest for about the same light and field as r."]}, "run_times": {"this_property": ["r²SCAN DFPT Raman tensors and χ⁽²⁾ with their ground state (35 atoms, 3×3×3 k-mesh, further k-points of its own for the field's response): 2.8 min on 16 vCPUs (Intel Xeon).", "r²SCAN DFPT Γ-point phonons, permittivity and Born charges with their ground state (35 atoms, 32 k-points, further k-points of its own for the field's response): 48 s on 16 vCPUs (AMD EPYC).", "Together these used 57 vCPU-minutes."]}}